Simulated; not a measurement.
{"formula": "SrWO4", "space_group": "P4/nbm", "property": "point defect", "of": {"defect": "interstitial O"}, "method": {"name": "HSE06 supercell at one k-point, with the atoms held where r²SCAN left them after a search in PBEsol, and corrected for its size", "program": "VASP 6.6.1, with our DFT code for the band gap and the permittivities, and pydefect 0.10.1 for the correction"}, "notes": ["Charges from +2 to −2 were calculated, in a supercell of 48 atoms whose images lie 9.7 Å apart. There, at one mean-value k-point, away from Γ, VASP relaxed 20 defect structures with PBEsol, and then, with r²SCAN, the best at each charge that the defect held. A relaxation stops, often at its first step in the second functional, once it is predicted to gain under 4 meV more in the first or 8 meV in the second, and that gain is counted. One that runs out of steps may have up to 50 meV left. The size correction (after Kumagai and Oba) uses a static permittivity of 8.8 to 9.4 by axis.", "Each charge's spin was chosen at a k-point that splits degenerate levels, and in PBEsol unless another came close there, so a higher one may be the true one. Only its likeliest places were calculated, so a lower one may have been missed. Only the nearest neighbours are listed, so longer bonds may be left out.", "The remaining notes are on the crystal's structure and ground state.", "In a wide-gap oxide of Ti, V, Nb, Ta, Mo or W, the gap in r²SCAN is typically 0 to 15% below the measured edge of absorption, by our tests."], "caution": "Some of these results are doubtful; see the notes after them.", "values": {"host_band_gap_eV": 5.34, "stable_charges": [2, 1, 0, -2], "transition_levels": [{"charges": "+2/+1", "above_valence_band_eV": 0.5, "below_conduction_band_eV": 4.84}, {"charges": "+1/0", "above_valence_band_eV": 1.34, "below_conduction_band_eV": 4.0}, {"charges": "0/-2", "above_valence_band_eV": 2.84, "below_conduction_band_eV": 2.5}]}, "structure": {"origin_choice": 2, "cell": {"a": 5.864, "c": 5.079}, "sites": [["Sr", "2a", 0.25, 0.25, 0], ["W", "2d", 0.75, 0.25, 0.5], ["O", "8m", 0.0825, 0.9175, 0.2777]], "relaxed_in": "r²SCAN", "starting_structure": "a guess, made by putting other elements into another crystal's structure, and relaxing or resizing it with learned potentials"}, "ground_state": {"method": "r²SCAN", "program": "our DFT code", "energy_above_hull_meV_per_atom": 46, "magnetic_order": "none"}, "notes_on_the_results": {"notes": ["VASP then ran HSE06 on five of the defect's structures and on the perfect cell, with the atoms held. Those are the states that were stable in r²SCAN or might become so, and the hybrid hasn't tested any other charge. The valence-band top is the perfect cell's highest level, moved by r²SCAN's step from its k-point to the true top, and the gap of 5.3 eV is HSE06's by our DFT code. These values leave out spin–orbit coupling, which narrows the ground state's gap by 0.03 eV.", "As the Fermi level rises through the gap, the defect's charge goes from +2 to +1, then 0, then −2. (+2/+1) lies 0.50 eV above the valence-band top and 4.84 eV below the conduction-band bottom. (+1/0) lies 1.34 eV above the valence-band top and 4.00 eV below the conduction-band bottom. (0/−2) lies 2.84 eV above the valence-band top and 2.50 eV below the conduction-band bottom. It takes more than one electron at once (negative U), and there the charge −1 lies 0.17 eV higher.", "Counting from the valence-band top, the study from r²SCAN's energies, in the same gap, has (+2/+1) at 0.41 eV; (+1/0) at 1.28 eV; (0/−2) at 2.70 eV.", "At a charge of −2, it has 2 W at 2.05 to 2.08 Å, 2 O at 2.45 Å and 2 Sr at 2.59 Å, and 2 O atoms have moved 0.7 to 0.8 Å away from it. At a charge of 0, it has 1 O at 1.50 Å, and one O atom has moved 0.8 Å away from it. At a charge of +1, with one unpaired electron and 91% of the atoms' spin on two O, it has 1 O at 1.36 Å, and one O atom has moved 0.9 Å off its site. At a charge of +2, it has 2 O at 1.46 Å.", "At a charge of +1, HSE06 leaves a force of 1.9 eV/Å, net of any in the perfect cell, on an atom, so that state might gain up to some tenths of an eV by relaxing.", "In the study in r²SCAN, the last hole at a charge of +2 is bound hardly more deeply, if at all, than one that traps itself in the perfect crystal, which gains 0.80 eV with its self-interaction avoided. So it may belong or pass to the host, and that charge may not be stable. In such a compound of W, HSE06's gap may be too wide as well as too narrow, and the levels' depths err with it.", "The remaining notes are on the crystal's structure and ground state.", "The crystal's relaxation began in space group P2/c with 12 atoms in the primitive cell, and ended within 0.03 Å of the higher symmetry of space group P4/nbm.", "The crystal lies 46 meV per atom above another structure of this formula, one from the Materials Project in space group I4_1/a."], "on_the_method": {"known_error": "This sort of defect wasn't checked systematically, but donors' levels deeper than 0.1 eV were 0.3 eV from measured ones on average, and anion vacancies' 0.5 eV."}}, "run_times": {"this_property": ["Our DFT code, r²SCAN single point (12 atoms, 48 k-points): 6 s on 4 vCPUs (AMD EPYC).", "Our DFT code, HSE06 single point with band energies (12 atoms, 36 k-points, bands at 1 k-point): 20 s on 16 vCPUs (AMD EPYC).", "Our DFT code, r²SCAN single point with band energies (12 atoms, 108 k-points, bands at 4 k-points): 7 s on 4 vCPUs (AMD EPYC).", "Our DFT code, r²SCAN DFPT Γ-point phonons, permittivity and Born charges with their ground state (12 atoms, 48 k-points, further k-points of its own for the field's response): 15 s on 16 vCPUs (AMD EPYC).", "pydefect, finite-size charge corrections, 21 runs: 2 to 3 s each on 4 vCPUs (AMD EPYC), summing to 50 s.", "Its runs, timed or not, include those on the perfect crystal, and the semilocal search for the defect's structures."]}}